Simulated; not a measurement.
{"material": "amorphous Ta₀.₈Y₀.₂O₂.₃ on Si", "family": "amorphous insulators on silicon, germanium and other cubic channels", "design": {"channel": "Si", "host": "Ta", "guest": "Y", "share": 0.2, "nitrogen": 0}, "what": "one periodic stack of amorphous Ta₀.₈Y₀.₂O₂.₃ and Si(001), with two interfaces", "formula": "Ta27Y7O94Si88", "method": "A stack is periodic, with two abrupt interfaces on Si(001), and has no native oxide, interlayer, hydrogen or fixed charge. The insulator has just enough extra anions to take the electrons of the faces' cut bonds. The insulator was melted and quenched between the faces by the learned potential PET-MAD, with every mass set to 25 u, under restraints that keep the channel whole, its back bonds free of anions, the anions apart and the film unpolarised. Then r²SCAN relaxed it for up to about eight steps at one k-point, with the channel's inner planes held, and lined up the two sides by the potentials at their atoms. The insulator's edges are medians over 6 cells of the glass alone, which PET-MAD quenched and r²SCAN relaxed. They are from PBE0 with 1/ε∞ of exact exchange, in one snapshot of PET-MAD's zero-point and 300 K vibrations. The channel's edges are HSE06's at r²SCAN's lattice, with the valence edge raised as spin–orbit coupling raises r²SCAN's. The code is our DFT code, but for the channel's lattice and spin–orbit shift and the glass's ε∞, which are VASP's.", "check_against_measurements": {"summary": "This method failed its check, against internal photoemission from one group on 12 channels and photoemission from seven groups on silicon. Between channels, a change in the insulator's conduction edge over the channel's valence edge was 0.68 eV off (root mean square), where 0.5 was allowed and predicting no change gives 0.70. A change of insulator was 0.69 eV off for electrons, against 0.64, and 0.87 for holes, against 0.92. Without silica, both were about twice as far off as predicting no change. Against internal photoemission, the conduction edges of insulators other than silica lay 0.5 eV too low on silicon, on average, and 0.5 eV too high on germanium. Barriers for holes were 0.7 eV too high on average, and Al₂O₃'s and HfO₂'s on silicon 0.9 to 2.3 eV too high. Nine of the alloy channels weren't compared, SiGe among them. The channel's gap, which the barrier for electrons subtracts, is unchecked, as are the density, the permittivity and the bonds.", "properties": {}}, "caveats": ["The potential feels no long-range field, and it sets where the ions near the interface end up, and so the interface's dipole. Melting eight pairs again in r²SCAN moved their mean barriers by up to 0.7 eV, and the standard errors leave that out.", "A stack has a gap if r²SCAN gives it over 0.3 eV at its one k-point. The others are averaged in, and the mean is unsound if they are the majority.", "By our own rule, a cell is partly crystallised if its cations' strongest Bragg peak is over half a perfect crystal's. Glassy ones have 0.15 to 0.4 of it, and some lie between.", "The hybrid's gaps of these glasses can miss those of real films by about 2 eV either way. Silica's is 9.9 eV against a measured 8.9 (Afanas'ev and Stesmans, 2000)."], "against_photoemission": "This very pair wasn't compared. In the check's Ta₂O₅ on Si, the barrier for holes is 0.53 eV above one group's measured value. This design may miss by another amount.", "this_stack": {"electron_barrier_ev": 1.08, "hole_barrier_ev": 3.372, "r2scan_gap_at_one_k_point_ev": 1.286}, "mean_of_all_stacks": {"electron_barrier_ev": 0.759, "hole_barrier_ev": 3.694, "percent_with_a_gap": 90.0}, "partly_crystallised": false, "strongest_bragg_peak_of_the_cations": 0.228, "mean_atom_of_the_channel_faces": {"bonds_to_insulator_anions": 2.0, "bonds_to_insulator_cations": 0.0, "bonds_along_the_face": 0.0, "share_with_under_four_bonds": 0.0}, "largest_force_left_ev_angstrom": 0.098, "quench_ps": 14.1, "structure_from_learned_potential": {"lattice_angstrom": [[10.88, 0.0, 0.0], [0.0, 10.88, 0.0], [0.0, 0.0, 32.301]], "sites_fractional": [["Si", 0.0143, 0.0142, 0.4218], ["Si", 0.2148, 0.2273, 0.4236], ["Si", 0.9679, 0.4815, 0.4261], ["Si", 0.2578, 0.775, 0.4108], ["Si", 0.4562, 0.9754, 0.4198], ["Si", 0.7581, 0.2772, 0.4218], ["Si", 0.5067, 0.5186, 0.423], ["Si", 0.7184, 0.722, 0.4248], ["Si", 0.1131, 0.3752, 0.3824], ["Si", 0.3637, 0.1288, 0.3798], ["Si", 0.1163, 0.8855, 0.3737], ["Si", 0.3739, 0.6252, 0.3774], ["Si", 0.6175, 0.3802, 0.3795], ["Si", 0.8685, 0.1271, 0.3825], ["Si", 0.6172, 0.8728, 0.3831], ["Si", 0.8671, 0.6238, 0.3816], ["Si", 0.9955, 0.2482, 0.3381], ["Si", 0.2498, 0.0037, 0.3347], ["Si", 0.9939, 0.7463, 0.3374], ["Si", 0.2447, 0.4958, 0.3385], ["Si", 0.4974, 0.249, 0.3381], ["Si", 0.746, 0.9986, 0.3398], ["Si", 0.5007, 0.7503, 0.3367], ["Si", 0.7477, 0.5001, 0.3371], ["Si", 0.125, 0.125, 0.2947], ["Si", 0.375, 0.375, 0.2947], ["Si", 0.125, 0.625, 0.2947], ["Si", 0.375, 0.875, 0.2947], ["Si", 0.625, 0.125, 0.2947], ["Si", 0.875, 0.375, 0.2947], ["Si", 0.625, 0.625, 0.2947], ["Si", 0.875, 0.875, 0.2947], ["Si", 0.0, 0.0, 0.2526], ["Si", 0.25, 0.25, 0.2526], ["Si", 0.0, 0.5, 0.2526], ["Si", 0.25, 0.75, 0.2526], ["Si", 0.5, 0.0, 0.2526], ["Si", 0.75, 0.25, 0.2526], ["Si", 0.5, 0.5, 0.2526], ["Si", 0.75, 0.75, 0.2526], ["Si", 0.125, 0.375, 0.2105], ["Si", 0.375, 0.125, 0.2105], ["Si", 0.125, 0.875, 0.2105], ["Si", 0.375, 0.625, 0.2105], ["Si", 0.625, 0.375, 0.2105], ["Si", 0.875, 0.125, 0.2105], ["Si", 0.625, 0.875, 0.2105], ["Si", 0.875, 0.625, 0.2105], ["Si", 0.0, 0.25, 0.1684], ["Si", 0.25, 0.0, 0.1684], ["Si", 0.0, 0.75, 0.1684], ["Si", 0.25, 0.5, 0.1684], ["Si", 0.5, 0.25, 0.1684], ["Si", 0.75, 0.0, 0.1684], ["Si", 0.5, 0.75, 0.1684], ["Si", 0.75, 0.5, 0.1684], ["Si", 0.125, 0.125, 0.1263], ["Si", 0.375, 0.375, 0.1263], ["Si", 0.125, 0.625, 0.1263], ["Si", 0.375, 0.875, 0.1263], ["Si", 0.625, 0.125, 0.1263], ["Si", 0.875, 0.375, 0.1263], ["Si", 0.625, 0.625, 0.1263], ["Si", 0.875, 0.875, 0.1263], ["Si", 0.004, 0.9986, 0.0834], ["Si", 0.2514, 0.2461, 0.0844], ["Si", 0.0032, 0.4961, 0.0829], ["Si", 0.2543, 0.7467, 0.0823], ["Si", 0.5023, 0.9962, 0.0826], ["Si", 0.7542, 0.247, 0.0822], ["Si", 0.5036, 0.4957, 0.0849], ["Si", 0.7508, 0.7505, 0.0861], ["Si", 0.1291, 0.3671, 0.0405], ["Si", 0.3728, 0.1191, 0.0413], ["Si", 0.133, 0.8766, 0.0401], ["Si", 0.3824, 0.6162, 0.0412], ["Si", 0.627, 0.3736, 0.0412], ["Si", 0.8818, 0.1219, 0.0393], ["Si", 0.6319, 0.8693, 0.0414], ["Si", 0.8733, 0.6267, 0.0447], ["Si", 0.0305, 0.2217, 0.9962], ["Si", 0.2387, 0.0148, 0.9937], ["Si", 0.9795, 0.7705, 0.0041], ["Si", 0.2785, 0.4679, 1.0], ["Si", 0.48, 0.2632, 0.0018], ["Si", 0.7764, 0.9739, 0.9987], ["Si", 0.532, 0.7182, 0.0008], ["Si", 0.7363, 0.5207, 0.0014], ["O", 0.277, 0.2595, 0.8713], ["Ta", 0.9834, 0.5312, 0.6665], ["O", 0.0187, 0.9239, 0.6229], ["O", 0.1843, 0.2793, 0.7464], ["O", 0.4544, 0.7786, 0.7841], ["O", 0.9543, 0.8864, 0.8165], ["O", 0.5292, 0.9762, 0.9034], ["Ta", 0.5387, 0.7011, 0.6619], ["O", 0.707, 0.7862, 0.7873], ["O", 0.3809, 0.3661, 0.9853], ["Ta", 0.896, 0.4511, 0.7706], ["O", 0.5325, 0.1887, 0.9624], ["Ta", 0.8843, 0.3798, 0.9167], ["O", 0.4778, 0.5271, 0.7544], ["O", 0.9819, 0.7435, 0.5186], ["O", 0.9639, 0.1245, 0.6667], ["O", 0.6321, 0.6168, 0.9805], ["O", 0.1824, 0.9031, 0.6816], ["Ta", 0.0755, 0.2481, 0.7028], ["Ta", 0.346, 0.4111, 0.7516], ["Y", 0.6372, 0.8941, 0.849], ["O", 0.8396, 0.9136, 0.6884], ["O", 0.7733, 0.7684, 0.4686], ["Ta", 0.6341, 0.1323, 0.9183], ["O", 0.2627, 0.2842, 0.467], ["Ta", 0.5343, 0.1382, 0.7696], ["O", 0.3493, 0.8741, 0.4363], ["O", 0.9688, 0.1221, 0.8038], ["O", 0.7413, 0.0735, 0.8651], ["O", 0.0124, 0.8383, 0.7346], ["O", 0.4227, 0.2746, 0.7228], ["O", 0.6778, 0.2301, 0.4623], ["Ta", 0.0193, 0.9529, 0.6845], ["O", 0.786, 0.0512, 0.6082], ["O", 0.0301, 0.4171, 0.8013], ["O", 0.4908, 0.2809, 0.8007], ["Ta", 0.1266, 0.6642, 0.4981], ["O", 0.0488, 0.7088, 0.8734], ["Ta", 0.1265, 0.627, 0.9222], ["O", 0.5164, 0.9625, 0.5449], ["O", 0.0784, 0.6633, 0.6558], ["O", 0.5712, 0.5391, 0.6483], ["O", 0.48, 0.4727, 0.8852], ["O", 0.0374, 0.7087, 0.9621], ["O", 0.9232, 0.2772, 0.8669], ["O", 0.2695, 0.7225, 0.9111], ["O", 0.2282, 0.5262, 0.513], ["O", 0.7246, 0.0239, 0.9553], ["O", 0.8799, 0.8699, 0.9865], ["Y", 0.746, 0.1005, 0.6752], ["Ta", 0.3586, 0.916, 0.7979], ["O", 0.4794, 0.0323, 0.4668], ["O", 0.8064, 0.5935, 0.6709], ["O", 0.2172, 0.1788, 0.6586], ["Y", 0.1371, 0.2624, 0.821], ["O", 0.6125, 0.6193, 0.4359], ["Ta", 0.9129, 0.7349, 0.8409], ["O", 0.7578, 0.8657, 0.5559], ["O", 0.512, 0.0142, 0.8123], ["O", 0.063, 0.068, 0.7319], ["O", 0.8633, 0.3756, 0.4368], ["O", 0.961, 0.9372, 0.4601], ["O", 0.6158, 0.7354, 0.7121], ["O", 0.5673, 0.0404, 0.6357], ["O", 0.2189, 0.5208, 0.9576], ["Ta", 0.9538, 0.0509, 0.5934], ["O", 0.9361, 0.3196, 0.7291], ["O", 0.2006, 0.0496, 0.808], ["Ta", 0.5248, 0.2921, 0.572], ["O", 0.7046, 0.1288, 0.785], ["O", 0.9573, 0.0003, 0.5394], ["O", 0.727, 0.3086, 0.6726], ["O", 0.0888, 0.3881, 0.6686], ["Ta", 0.0741, 0.9652, 0.7807], ["O", 0.8939, 0.448, 0.6209], ["Y", 0.333, 0.9523, 0.5174], ["O", 0.9815, 0.2787, 0.9533], ["O", 0.5882, 0.8018, 0.6165], ["O", 0.5891, 0.1044, 0.7148], ["O", 0.4155, 0.2347, 0.613], ["O", 0.0535, 0.1932, 0.5913], ["O", 0.4391, 0.4618, 0.4635], ["O", 0.263, 0.0527, 0.5709], ["O", 0.2992, 0.4033, 0.8092], ["Ta", 0.2281, 0.1968, 0.5974], ["O", 0.5293, 0.2197, 0.8784], ["O", 0.2489, 0.3127, 0.5552], ["O", 0.0232, 0.4901, 0.9057], ["O", 0.6614, 0.3781, 0.5918], ["O", 0.9109, 0.6226, 0.7994], ["O", 0.6078, 0.5796, 0.8249], ["Ta", 0.5956, 0.652, 0.7706], ["O", 0.1704, 0.7057, 0.444], ["Ta", 0.7304, 0.4463, 0.6417], ["Y", 0.2015, 0.719, 0.71], ["O", 0.3451, 0.8894, 0.8554], ["O", 0.2357, 0.7845, 0.5191], ["O", 0.7348, 0.5575, 0.7532], ["O", 0.9737, 0.5642, 0.725], ["O", 0.4659, 0.7866, 0.9629], ["O", 0.644, 0.1561, 0.5561], ["O", 0.4633, 0.233, 0.517], ["O", 0.5305, 0.7413, 0.8866], ["Ta", 0.3378, 0.3919, 0.5082], ["O", 0.2953, 0.9612, 0.9502], ["O", 0.8243, 0.4624, 0.967], ["O", 0.1329, 0.1173, 0.9829], ["O", 0.3785, 0.7211, 0.673], ["O", 0.734, 0.0042, 0.4907], ["O", 0.7903, 0.3449, 0.8017], ["Ta", 0.3941, 0.8567, 0.914], ["O", 0.7562, 0.4955, 0.8912], ["O", 0.0176, 0.5402, 0.4684], ["O", 0.7449, 0.2615, 0.9215], ["O", 0.4569, 0.439, 0.5507], ["O", 0.3879, 0.0344, 0.7497], ["O", 0.2088, 0.8422, 0.7735], ["Ta", 0.6313, 0.9531, 0.5892], ["Y", 0.8321, 0.7352, 0.7277], ["Ta", 0.4201, 0.33, 0.8546], ["O", 0.7672, 0.7408, 0.8713], ["Ta", 0.8619, 0.8709, 0.5074], ["O", 0.2506, 0.5219, 0.7242], ["Y", 0.4078, 0.1162, 0.6816], ["Ta", 0.8242, 0.1854, 0.8263], ["O", 0.1226, 0.1124, 0.4366], ["Ta", 0.6104, 0.1132, 0.4995], ["Ta", 0.6131, 0.5861, 0.8809]]}, "structure_after_r2scan": {"lattice_angstrom": [[10.88, 0.0, 0.0], [0.0, 10.88, 0.0], [0.0, 0.0, 32.301]], "sites_fractional": [["Si", 0.0199, 0.0167, 0.4196], ["Si", 0.2184, 0.2265, 0.4228], ["Si", 0.9714, 0.4812, 0.4252], ["Si", 0.2609, 0.776, 0.4107], ["Si", 0.4598, 0.9748, 0.4189], ["Si", 0.7645, 0.2795, 0.4201], ["Si", 0.5134, 0.5227, 0.421], ["Si", 0.7223, 0.7234, 0.424], ["Si", 0.1165, 0.3755, 0.3825], ["Si", 0.3668, 0.129, 0.3797], ["Si", 0.1205, 0.8858, 0.373], ["Si", 0.3758, 0.6265, 0.3772], ["Si", 0.6213, 0.3813, 0.3788], ["Si", 0.8718, 0.1279, 0.3817], ["Si", 0.6205, 0.8734, 0.3828], ["Si", 0.8707, 0.6251, 0.3818], ["Si", 0.998, 0.2498, 0.3376], ["Si", 0.2522, 0.005, 0.3341], ["Si", 0.9957, 0.7472, 0.3371], ["Si", 0.2462, 0.4967, 0.3382], ["Si", 0.4994, 0.2501, 0.3377], ["Si", 0.7479, 0.9997, 0.3392], ["Si", 0.502, 0.7514, 0.3363], ["Si", 0.7504, 0.5023, 0.3366], ["Si", 0.125, 0.125, 0.2947], ["Si", 0.375, 0.375, 0.2947], ["Si", 0.125, 0.625, 0.2947], ["Si", 0.375, 0.875, 0.2947], ["Si", 0.625, 0.125, 0.2947], ["Si", 0.875, 0.375, 0.2947], ["Si", 0.625, 0.625, 0.2947], ["Si", 0.875, 0.875, 0.2947], ["Si", 0.0, 0.0, 0.2526], ["Si", 0.25, 0.25, 0.2526], ["Si", 0.0, 0.5, 0.2526], ["Si", 0.25, 0.75, 0.2526], ["Si", 0.5, 0.0, 0.2526], ["Si", 0.75, 0.25, 0.2526], ["Si", 0.5, 0.5, 0.2526], ["Si", 0.75, 0.75, 0.2526], ["Si", 0.125, 0.375, 0.2105], ["Si", 0.375, 0.125, 0.2105], ["Si", 0.125, 0.875, 0.2105], ["Si", 0.375, 0.625, 0.2105], ["Si", 0.625, 0.375, 0.2105], ["Si", 0.875, 0.125, 0.2105], ["Si", 0.625, 0.875, 0.2105], ["Si", 0.875, 0.625, 0.2105], ["Si", 0.0, 0.25, 0.1684], ["Si", 0.25, 0.0, 0.1684], ["Si", 0.0, 0.75, 0.1684], ["Si", 0.25, 0.5, 0.1684], ["Si", 0.5, 0.25, 0.1684], ["Si", 0.75, 0.0, 0.1684], ["Si", 0.5, 0.75, 0.1684], ["Si", 0.75, 0.5, 0.1684], ["Si", 0.125, 0.125, 0.1263], ["Si", 0.375, 0.375, 0.1263], ["Si", 0.125, 0.625, 0.1263], ["Si", 0.375, 0.875, 0.1263], ["Si", 0.625, 0.125, 0.1263], ["Si", 0.875, 0.375, 0.1263], ["Si", 0.625, 0.625, 0.1263], ["Si", 0.875, 0.875, 0.1263], ["Si", 0.0042, 0.9985, 0.0835], ["Si", 0.2515, 0.2467, 0.0842], ["Si", 0.0033, 0.4963, 0.0836], ["Si", 0.2535, 0.7474, 0.0829], ["Si", 0.5011, 0.9981, 0.0831], ["Si", 0.7532, 0.2478, 0.0825], ["Si", 0.5032, 0.4955, 0.0848], ["Si", 0.7499, 0.7516, 0.0865], ["Si", 0.129, 0.3701, 0.0407], ["Si", 0.374, 0.1205, 0.0407], ["Si", 0.1336, 0.8762, 0.04], ["Si", 0.3801, 0.618, 0.0419], ["Si", 0.6263, 0.3729, 0.0406], ["Si", 0.8814, 0.1233, 0.04], ["Si", 0.629, 0.8715, 0.0421], ["Si", 0.8748, 0.6277, 0.0458], ["Si", 0.033, 0.2211, 0.9982], ["Si", 0.2396, 0.0149, 0.9943], ["Si", 0.9778, 0.772, 0.005], ["Si", 0.2754, 0.4743, 0.9999], ["Si", 0.4762, 0.2678, 0.0008], ["Si", 0.7749, 0.9748, 0.0009], ["Si", 0.5298, 0.7196, 0.0023], ["Si", 0.7365, 0.5237, 0.0037], ["O", 0.3105, 0.2544, 0.8622], ["Ta", 0.0101, 0.531, 0.6632], ["O", 0.0339, 0.9208, 0.6184], ["O", 0.2178, 0.2728, 0.7392], ["O", 0.4992, 0.7826, 0.7843], ["O", 0.9871, 0.8648, 0.8092], ["O", 0.5292, 0.9789, 0.9054], ["Ta", 0.5718, 0.7065, 0.6591], ["O", 0.7638, 0.7626, 0.7846], ["O", 0.3773, 0.3719, 0.9852], ["Ta", 0.9187, 0.4299, 0.767], ["O", 0.5239, 0.1967, 0.9596], ["Ta", 0.8857, 0.3822, 0.9201], ["O", 0.4997, 0.5413, 0.7456], ["O", 0.9878, 0.7432, 0.5185], ["O", 0.9926, 0.1218, 0.6635], ["O", 0.6327, 0.6202, 0.9837], ["O", 0.2091, 0.9102, 0.6761], ["Ta", 0.1053, 0.2426, 0.6962], ["Ta", 0.3696, 0.4235, 0.7407], ["Y", 0.6426, 0.899, 0.8562], ["O", 0.8653, 0.9146, 0.6859], ["O", 0.7777, 0.7686, 0.4683], ["Ta", 0.6391, 0.1378, 0.9201], ["O", 0.2711, 0.2842, 0.4659], ["Ta", 0.5823, 0.1225, 0.7712], ["O", 0.3534, 0.874, 0.4369], ["O", 0.0044, 0.1086, 0.8091], ["O", 0.7584, 0.0698, 0.8695], ["O", 0.0452, 0.8305, 0.7285], ["O", 0.4365, 0.3137, 0.7034], ["O", 0.6855, 0.2299, 0.4605], ["Ta", 0.0439, 0.9507, 0.6792], ["O", 0.8103, 0.0656, 0.6058], ["O", 0.0541, 0.389, 0.7966], ["O", 0.5325, 0.2715, 0.7933], ["Ta", 0.1308, 0.66, 0.4975], ["O", 0.0278, 0.7065, 0.8738], ["Ta", 0.1189, 0.6334, 0.921], ["O", 0.5326, 0.9616, 0.5448], ["O", 0.1009, 0.6673, 0.6546], ["O", 0.6033, 0.5469, 0.6421], ["O", 0.4886, 0.4736, 0.8794], ["O", 0.0323, 0.7124, 0.9619], ["O", 0.9098, 0.2781, 0.87], ["O", 0.2616, 0.7326, 0.9093], ["O", 0.2342, 0.5224, 0.5118], ["O", 0.7189, 0.0237, 0.9578], ["O", 0.8775, 0.8711, 0.9881], ["Y", 0.7765, 0.1097, 0.6732], ["Ta", 0.3888, 0.9122, 0.7963], ["O", 0.4882, 0.0296, 0.4662], ["O", 0.8346, 0.5972, 0.6657], ["O", 0.2421, 0.1746, 0.6552], ["Y", 0.1826, 0.2455, 0.8092], ["O", 0.6165, 0.6224, 0.4365], ["Ta", 0.9077, 0.7236, 0.8328], ["O", 0.7789, 0.8782, 0.5559], ["O", 0.5278, 0.0156, 0.8164], ["O", 0.0827, 0.0622, 0.7299], ["O", 0.867, 0.3766, 0.4374], ["O", 0.9675, 0.9333, 0.457], ["O", 0.6495, 0.7376, 0.7101], ["O", 0.5972, 0.0514, 0.6367], ["O", 0.2167, 0.534, 0.9583], ["Ta", 0.9744, 0.05, 0.5879], ["O", 0.9623, 0.3057, 0.7235], ["O", 0.2348, 0.0385, 0.8017], ["Ta", 0.5426, 0.301, 0.5681], ["O", 0.7439, 0.082, 0.7877], ["O", 0.977, 0.003, 0.5338], ["O", 0.7575, 0.3162, 0.6643], ["O", 0.1143, 0.386, 0.664], ["Ta", 0.1028, 0.9516, 0.7761], ["O", 0.9253, 0.4573, 0.615], ["Y", 0.3508, 0.9349, 0.5162], ["O", 0.9847, 0.2817, 0.9556], ["O", 0.6169, 0.8163, 0.6166], ["O", 0.6244, 0.1401, 0.7147], ["O", 0.4369, 0.2353, 0.6088], ["O", 0.0759, 0.1893, 0.5889], ["O", 0.4467, 0.4664, 0.462], ["O", 0.2835, 0.0473, 0.5671], ["O", 0.3398, 0.3951, 0.7993], ["Ta", 0.2516, 0.1914, 0.5936], ["O", 0.5612, 0.2253, 0.8734], ["O", 0.2651, 0.3096, 0.5528], ["O", 0.0235, 0.4889, 0.9075], ["O", 0.6869, 0.3861, 0.5835], ["O", 0.9296, 0.5846, 0.8029], ["O", 0.622, 0.5729, 0.8204], ["Ta", 0.6284, 0.6452, 0.7667], ["O", 0.1739, 0.7079, 0.4442], ["Ta", 0.7588, 0.452, 0.6329], ["Y", 0.2346, 0.7285, 0.7045], ["O", 0.3641, 0.8796, 0.8526], ["O", 0.2436, 0.7759, 0.5196], ["O", 0.7585, 0.5414, 0.7495], ["O", 0.9912, 0.5499, 0.7221], ["O", 0.462, 0.7834, 0.9633], ["O", 0.6559, 0.1537, 0.5544], ["O", 0.4823, 0.2422, 0.5141], ["O", 0.5351, 0.7382, 0.8888], ["Ta", 0.3482, 0.3938, 0.5054], ["O", 0.2967, 0.9619, 0.9503], ["O", 0.8262, 0.4703, 0.9686], ["O", 0.1339, 0.1173, 0.9834], ["O", 0.4115, 0.725, 0.67], ["O", 0.7448, 0.005, 0.4889], ["O", 0.8141, 0.3143, 0.795], ["Ta", 0.3941, 0.8545, 0.9146], ["O", 0.7551, 0.4927, 0.8928], ["O", 0.0221, 0.5394, 0.4679], ["O", 0.7493, 0.2619, 0.9297], ["O", 0.4647, 0.4441, 0.5495], ["O", 0.4369, 0.0318, 0.7469], ["O", 0.2439, 0.8363, 0.7675], ["Ta", 0.6538, 0.9673, 0.5871], ["Y", 0.8617, 0.7292, 0.7215], ["Ta", 0.4509, 0.3299, 0.8467], ["O", 0.7647, 0.7329, 0.8666], ["Ta", 0.8735, 0.8719, 0.5042], ["O", 0.2615, 0.5321, 0.7189], ["Y", 0.4429, 0.1328, 0.679], ["Ta", 0.8536, 0.1699, 0.8287], ["O", 0.1247, 0.1142, 0.4371], ["Ta", 0.6199, 0.1126, 0.497], ["Ta", 0.6225, 0.5887, 0.8771]]}, "definitions": "The barrier for holes is the channel's valence edge less the insulator's, and that for electrons is the insulator's conduction edge less the channel's. By our own rule, the glass's valence edge passes over one filled level for every 20 anions, which in oxides usually puts it 0.2 to 0.7 eV under the highest, and with nitrogen can put it further. Its conduction edge passes over up to as many empty levels that are spread over fewer than ten atoms.", "run_times": ["r²SCAN and HSE06 on the channel's crystal in our DFT code (8 atoms): 26 s on 16 vCPUs (Intel Xeon).", "melt, quench and vibrations of the glass with PET-MAD, 6 runs (99 atoms): 1,159 to 2,492 s each on 4 vCPUs (AMD EPYC, Intel Xeon).", "r²SCAN relaxation of the glass in our DFT code, 6 runs (99 atoms): 208 to 518 s each on 16 vCPUs (AMD EPYC, Intel Xeon).", "levels of the glass in our DFT code, once with HSE06 and twice with dielectric-dependent PBE0, 6 runs (99 atoms): 199 to 825 s each on 16 vCPUs (AMD EPYC, Intel Xeon).", "melt and quench of the insulator on the channel with PET-MAD, 10 runs (216 atoms): 879 to 1,238 s each on 16 vCPUs (AMD EPYC).", "r²SCAN relaxation of the stack in our DFT code, 10 runs (216 atoms): 100 to 479 s each on 16 vCPUs (Intel Xeon)."]}